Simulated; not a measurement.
{"formula": "EuPdSn", "space_group": "Pnma", "property": "magnetic ground state among collinear orders", "method": {"name": "r²SCAN", "program": "dft", "known_error": "On compounds whose moments are Eu's in our tests, it told rightly whether a magnet has a net moment or is an antiferromagnet in 40 of 65, gave a net moment to 25 of the 51 antiferromagnets, and gave moments to all 6 that have no magnetic order."}, "notes": ["The moments are spins alone, and a site's is that within a sphere whose radius is about 0.4 of its atom's shortest bond.", "The values with spin–orbit coupling rest on a further run, with no atom moved and the spins started along c. All the others leave it out.", "r²SCAN puts Eu's filled 4f levels too high, which narrows the gap of a compound of divalent Eu or closes it, and its volume can be 5% too small.", "r²SCAN can choose the wrong magnetic order in a metal."], "caution": "Some of these results are doubtful; see the notes after them.", "values": {"magnetic_order": "antiferromagnetic", "kind_of_order_is_decided_in_this_method": true, "net_moment_μB_per_formula_unit": 0.0, "site_moments_μB": {"Eu": [6.78, -6.78]}, "with_spin_orbit": {"sizes_of_spin_moments_μB": {"Eu": 6.73}}, "without_it_on_the_same_k_points": {"sizes_of_spin_moments_μB": {"Eu": 6.78}}, "list_of_orders": [{"order": "the ground state's order (spins opposed in half of the Eu–Eu pairs at 3.83 Å, all at 3.90 Å and all at 4.74 Å)", "energy_meV_per_magnetic_atom": -5.6}, {"order": "spins opposed in none of the Eu–Eu pairs at 3.83 Å, all at 3.90 Å and none at 4.74 Å", "energy_meV_per_magnetic_atom": -3.3}, {"order": "spins opposed in half of the Eu–Eu pairs at 3.83 Å, half at 3.90 Å and all at 4.74 Å", "energy_meV_per_magnetic_atom": -3.0}, {"order": "spins opposed in none of the Eu–Eu pairs at 3.83 Å, half at 3.90 Å and none at 4.74 Å", "energy_meV_per_magnetic_atom": -0.7}, {"order": "parallel spins", "energy_meV_per_magnetic_atom": 0}, {"order": "spins opposed in all of the Eu–Eu pairs at 3.83 Å, all at 3.90 Å and none at 4.74 Å", "energy_meV_per_magnetic_atom": 1.2}]}, "structure": {"cell": {"a": 7.544, "b": 4.736, "c": 7.954}, "sites": [["Eu", "4c", 0.0212, 0.25, 0.1882], ["Pd", "4c", 0.2977, 0.25, 0.9019], ["Sn", "4c", 0.1702, 0.25, 0.5788]], "relaxed_in": "r²SCAN", "starting_structure": "a calculated one from the Materials Project"}, "measured": ["The measured magnetic order is antiferromagnetic, in a planar helix, by neutron scattering, at low temperature (quoted by Čurlík et al., Journal of Physics: Condensed Matter, 2018).", "A real order can be non-collinear, or repeat over a longer distance than any of the few arrangements that are calculated."], "ground_state": {"method": "r²SCAN", "program": "dft", "energy_above_hull_meV_per_atom": 0}, "notes_on_the_results": {"notes": ["By their coarse meshes of k-points, the list's energies can be several meV off.", "Learned potentials relaxed some other structures of this formula and put them higher, and DFT didn't calculate them, so one may still be lower.", "Spins are opposed in half of the Eu–Eu pairs at 3.83 Å and in all at 3.90 Å. The spins form (210) layers 1.2 to 1.7 Å apart, two up and two down.", "This is the lowest state found from ten collinear starts. The list's distances and energies, per Eu, are from rougher runs with fewer k-points, on the structure relaxed from parallel spins. With the full k-points, and relaxed only where that promised a gain, this state lies 5.5 meV per Eu below parallel spins. The list leaves out further states, from +1.5 up.", "Spin–orbit coupling takes the ground state's density of states at the Fermi level from 0.66 to 1.01 per eV per atom. So large a change may come from a sharp peak, and is then unreliable."]}}